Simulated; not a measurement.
{"formula": "La2SiCl2", "space_group": "R-3m", "property": "effective masses", "method": {"name": "r²SCAN+rVV10 without spin–orbit coupling or phonons, as the bare bands' conductivity masses, averaged over each edge's carriers at 300 K", "program": "The DFT code and BoltzTraP2 26.3.1", "known_error": "In our tests against HSE06 with spin–orbit coupling, r²SCAN's mean masses were 8% off for the electrons of 12 semiconductors and 13% off for the holes of nine, which were mostly too light."}, "notes": ["A carrier's mass is the harmonic mean over directions.", "The distance to the next band is the least at one k-point, among the states within 0.1 eV of the edge.", "Spin–orbit coupling splits a degenerate valence top, and can make the holes' density-of-states mass lighter.", "Coordinates of k are in the reciprocal axes of the conventional cell."], "caution": "The crystal's structure or ground state is in some doubt; see the notes after the results.", "values": {"electron_mass_mₑ": 0.43, "electron_masses_by_direction_mₑ": {"in the ab plane": 0.3, "along c": 2.2}, "electron_density_of_states_mass_mₑ": 1.5, "effective_density_of_conduction_states_at_300_K_per_cm3": 4.6e+19, "conduction_bottom_at": "zone-boundary point k = (0, 0.5, 1)", "distance_to_the_next_conduction_band_eV": 1.66, "hole_mass_mₑ": 1.9, "hole_masses_by_direction_mₑ": {"in the ab plane": 1.3, "along c": 24}, "hole_density_of_states_mass_mₑ": 4.5, "effective_density_of_valence_states_at_300_K_per_cm3": 2.4e+20, "valence_top_at": "Γ", "distance_to_the_next_valence_band_eV": 0.0}, "structure": {"cell": {"a": 4.351, "c": 27.916}, "sites": [["La", "6c", 0, 0, 0.3951], ["Si", "3a", 0, 0, 0], ["Cl", "6c", 0, 0, 0.2159]], "relaxed_in": "r²SCAN+rVV10", "starting_structure": "a calculated one, made by putting other elements into a structure from the Materials Project or the Crystallography Open Database and relaxing it with the learned potential PET-OMat"}, "ground_state": {"method": "r²SCAN+rVV10", "program": "dft", "energy_above_hull_meV_per_atom": 30, "magnetic_order": "none"}, "notes_on_the_results": {"notes": ["Two bands meet at the valence top, to within 5 meV.", "The remaining notes are on the crystal's structure and ground state.", "In r²SCAN+rVV10, a gap as narrow as this crystal's is often half the real one, or less."]}, "run_times": {"this_property": ["r²SCAN+rVV10 single point with band energies, 2 runs (5 atoms, 196 k-points): 17 s (bands at 49 k-points) and 21 s (bands at 181 k-points) on 4 vCPUs (Intel Xeon).", "r²SCAN+rVV10 single point with band energies, 4 runs (5 atoms, 196 k-points): from 5 s (bands at 233 k-points) to 13 s (bands at 320 k-points) on 16 vCPUs (Intel Xeon), summing to 30 s.", "BoltzTraP2, band interpolation and Boltzmann transport (5 atoms, 3 bands, 674 irreducible k-points): 38 s on 4 vCPUs (AMD EPYC).", "Together these used 13 vCPU-minutes."]}}